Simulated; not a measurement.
{"material": "amorphous Nb₀.₇Al₀.₃O₂.₂ on monolayer WSe₂", "family": "amorphous insulators on monolayer channels", "design": {"channel": "WSe2", "host": "Nb", "guest": "Al", "share": 0.3, "nitrogen": 0}, "what": "one periodic stack of amorphous Nb₀.₇Al₀.₃O₂.₂ and monolayer WSe₂, with two interfaces", "formula": "Al12Nb28W12H8O92Se24", "method": "A stack is periodic, with one perfect trigonal prismatic sheet of 12 formula units between the two faces of a film of the insulator. The film was melted and quenched alone by the learned potential PET-MAD, with every mass set to 25 u, and four hydrogens on each face, which extra anions balance (two H₂O in an oxide). Restraints kept it within 21 Å, the anions apart, and each hydrogen on an anion near its face. That potential, with D3's dispersion, laid the sheet on the film and set the stack's height. Then r²SCAN+rVV10 relaxed its atoms for up to about eight steps at Γ, and r²SCAN at one other k-point lined up the sheet and the film's middle by the potentials at their atoms. The insulator's edges are medians over 6 cells of the glass alone, which PET-MAD quenched and r²SCAN relaxed. They are from PBE0 with 1/ε∞ of exact exchange, in one snapshot of PET-MAD's zero-point and 300 K vibrations. The sheet is cut from the 2H crystal, as r²SCAN+rVV10 relaxes that. Its edges are the free sheet's in HSE06, each moved as spin–orbit coupling moves r²SCAN's. The code is our DFT code, but for the crystal, the spin–orbit shifts and the glass's ε∞, which are VASP's.", "check_against_measurements": {"summary": "This method failed its check, against 20 barriers for holes by photoemission on MoS₂ and WS₂ of one or more layers. A change of insulator was 1.31 eV off (root mean square), where 0.5 was allowed and predicting no change gives 1.28. The values were 1.0 eV off, and the worst, one each of TiO₂ and ZnO, 2.5 eV. Three changes of channel on silica were 0.95 eV off, against 0.57. Six conduction edges by internal photoemission were from 0.4 eV too low to 1.4 eV too high. These figures are from before hydrogen was tethered to the anions in the melt. The channel's gap, which the barrier for electrons subtracts, is unchecked, as are the density, the permittivity and the bonds.", "properties": {}}, "caveats": ["The barriers rest on the dipoles of the film's faces, which the potential and the assumed amount of hydrogen set, and the standard errors leave that out. The potential feels no long-range field, and nothing keeps a film unpolarised. So a stack's barriers are for the film's middle, between faces whose own can differ by 2 eV. An insulator that is grown on a sheet may meet it quite differently, and its screening of the sheet's gap isn't included.", "A stack has a gap if r²SCAN gives it over 0.3 eV at its one k-point. The others are averaged in, and the mean is unsound if they are the majority.", "By our own rule, a cell is partly crystallised if its cations' strongest Bragg peak is over half a perfect crystal's. Glassy ones have 0.15 to 0.4 of it, and some lie between.", "The hybrid's gaps of these glasses can miss those of real films by about 2 eV either way. Silica's is 9.9 eV against a measured 8.9 (Afanas'ev and Stesmans, 2000).", "The quick quench leaves defects in some films, such as molecules of water, or silicon with under four anions."], "this_stack": {"electron_barrier_ev": -0.26, "hole_barrier_ev": 4.294, "r2scan_gap_at_one_k_point_ev": 1.009}, "mean_of_all_stacks": {"electron_barrier_ev": -0.098, "hole_barrier_ev": 4.133, "percent_with_a_gap": 100.0}, "partly_crystallised": false, "strongest_bragg_peak_of_the_cations": 0.253, "closest_pair_across_without_hydrogen": {"atoms": "Se–O", "angstrom": 3.03}, "hydrogens_on_no_anion": 0, "oxygens_with_two_or_more_hydrogens": 1, "quench_ps": 14.7, "structure_from_learned_potential": {"lattice_angstrom": [[11.424, 0.0, 0.0], [-5.712, 9.894, 0.0], [0.0, 0.0, 26.271]], "sites_fractional": [["W", 0.1566, 0.6765, 0.0559], ["Se", 0.8253, 0.345, 0.9921], ["Se", 0.8248, 0.3453, 0.119], ["W", 0.3243, 0.0127, 0.0558], ["Se", 0.9921, 0.6789, 0.9924], ["Se", 0.9911, 0.6776, 0.1192], ["W", 0.158, 0.178, 0.0561], ["Se", 0.8258, 0.8454, 0.9919], ["Se", 0.8239, 0.844, 0.1191], ["W", 0.3251, 0.5107, 0.0554], ["Se", 0.9916, 0.178, 0.9926], ["Se", 0.9912, 0.1781, 0.1194], ["W", 0.4925, 0.844, 0.0558], ["Se", 0.1577, 0.5105, 0.9926], ["Se", 0.1588, 0.5116, 0.1191], ["W", 0.4918, 0.3457, 0.055], ["Se", 0.1578, 0.012, 0.9929], ["Se", 0.1582, 0.0113, 0.1196], ["W", 0.6587, 0.6778, 0.055], ["Se", 0.324, 0.3438, 0.9921], ["Se", 0.3258, 0.3453, 0.119], ["W", 0.8252, 0.0113, 0.0558], ["Se", 0.4914, 0.6778, 0.9919], ["Se", 0.4923, 0.6771, 0.1183], ["W", 0.6588, 0.1792, 0.0555], ["Se", 0.3244, 0.8445, 0.9939], ["Se", 0.3246, 0.8444, 0.1181], ["W", 0.8248, 0.5117, 0.0554], ["Se", 0.491, 0.1775, 0.9921], ["Se", 0.4918, 0.18, 0.1183], ["W", 0.9912, 0.8449, 0.056], ["Se", 0.6588, 0.5113, 0.9915], ["Se", 0.6581, 0.5117, 0.1187], ["W", 0.9913, 0.3445, 0.0559], ["Se", 0.6582, 0.0114, 0.9924], ["Se", 0.658, 0.0116, 0.1188], ["O", 0.0669, 0.8255, 0.5958], ["Nb", 0.4786, 0.8553, 0.571], ["O", 0.0241, 0.3806, 0.4352], ["O", 0.0423, 0.8172, 0.8249], ["O", 0.6637, 0.1644, 0.8353], ["O", 0.7837, 0.9119, 0.7704], ["Nb", 0.6945, 0.7746, 0.3866], ["O", 0.2846, 0.0263, 0.608], ["Nb", 0.152, 0.6343, 0.7222], ["Nb", 0.7116, 0.9945, 0.4756], ["Al", 0.2012, 0.2257, 0.4872], ["O", 0.3403, 0.4747, 0.677], ["O", 0.4225, 0.846, 0.8768], ["Nb", 0.9303, 0.8835, 0.7877], ["O", 0.4238, 0.2143, 0.2936], ["O", 0.5924, 0.2935, 0.5763], ["Nb", 0.1277, 0.5062, 0.8469], ["Nb", 0.8703, 0.7261, 0.5897], ["O", 0.8844, 0.298, 0.7637], ["O", 0.5728, 0.1824, 0.6964], ["Nb", 0.3381, 0.8286, 0.2606], ["O", 0.6215, 0.4674, 0.6717], ["O", 0.8957, 0.5817, 0.4395], ["O", 0.8348, 0.9233, 0.348], ["O", 0.8899, 0.4046, 0.3531], ["Al", 0.4171, 0.4706, 0.4245], ["Nb", 0.6888, 0.5547, 0.8114], ["Al", 0.5323, 0.6586, 0.5067], ["O", 0.5565, 0.9828, 0.622], ["Nb", 0.8367, 0.5287, 0.3756], ["O", 0.9934, 0.1963, 0.3573], ["O", 0.1444, 0.0795, 0.5262], ["O", 0.3867, 0.9837, 0.3079], ["O", 0.3069, 0.3152, 0.8209], ["O", 0.36, 0.2593, 0.7027], ["Nb", 0.2027, 0.5494, 0.4744], ["Al", 0.4864, 0.3274, 0.3438], ["O", 0.6233, 0.9215, 0.4182], ["O", 0.9361, 0.4172, 0.8599], ["Al", 0.4455, 0.2195, 0.4532], ["O", 0.1431, 0.455, 0.3274], ["O", 0.0753, 0.2255, 0.7361], ["O", 0.0307, 0.0561, 0.8225], ["O", 0.2372, 0.9212, 0.3914], ["O", 0.4955, 0.7036, 0.792], ["O", 0.6543, 0.409, 0.3586], ["O", 0.8668, 0.8342, 0.5386], ["Nb", 0.5941, 0.4619, 0.5928], ["O", 0.598, 0.731, 0.6988], ["O", 0.5597, 0.6255, 0.4438], ["Al", 0.4311, 0.6502, 0.6724], ["O", 0.3127, 0.7028, 0.3127], ["O", 0.0777, 0.3121, 0.8619], ["O", 0.9107, 0.0943, 0.5054], ["O", 0.7967, 0.7426, 0.8446], ["O", 0.2117, 0.4644, 0.7868], ["O", 0.5858, 0.0326, 0.5222], ["O", 0.1848, 0.6862, 0.4435], ["O", 0.811, 0.1564, 0.6703], ["O", 0.6808, 0.2115, 0.2758], ["O", 0.3661, 0.6331, 0.5106], ["Al", 0.6378, 0.0774, 0.6762], ["O", 0.7979, 0.8844, 0.4529], ["Nb", 0.197, 0.8219, 0.8509], ["O", 0.8975, 0.7907, 0.6606], ["O", 0.5239, 0.4653, 0.767], ["O", 0.3701, 0.3237, 0.4638], ["O", 0.0878, 0.8497, 0.4921], ["O", 0.2934, 0.9857, 0.7019], ["O", 0.1496, 0.3343, 0.508], ["O", 0.4172, 0.4301, 0.3596], ["O", 0.3203, 0.8805, 0.7921], ["O", 0.8299, 0.2905, 0.5507], ["O", 0.3846, 0.5286, 0.2644], ["Al", 0.0044, 0.352, 0.3688], ["O", 0.4371, 0.7068, 0.6102], ["Nb", 0.4045, 0.5285, 0.819], ["O", 0.4645, 0.0199, 0.2192], ["O", 0.6841, 0.6591, 0.6185], ["O", 0.1825, 0.771, 0.2322], ["Nb", 0.9583, 0.2918, 0.5005], ["O", 0.411, 0.1876, 0.389], ["Nb", 0.5374, 0.3271, 0.7245], ["Nb", 0.243, 0.9666, 0.5441], ["O", 0.3321, 0.7034, 0.7059], ["Nb", 0.1186, 0.9272, 0.6638], ["O", 0.5546, 0.5364, 0.5386], ["Nb", 0.1288, 0.2439, 0.8082], ["Nb", 0.0902, 0.7743, 0.4164], ["O", 0.7936, 0.5438, 0.574], ["O", 0.1523, 0.6566, 0.8878], ["O", 0.0594, 0.4844, 0.5216], ["Nb", 0.9793, 0.2824, 0.694], ["Nb", 0.0143, 0.0488, 0.3682], ["O", 0.456, 0.1766, 0.78], ["Al", 0.6138, 0.8372, 0.7522], ["O", 0.042, 0.9293, 0.7331], ["Nb", 0.3597, 0.5649, 0.3257], ["O", 0.0371, 0.4699, 0.6893], ["O", 0.7576, 0.6644, 0.3715], ["O", 0.0944, 0.1204, 0.4367], ["O", 0.5398, 0.7065, 0.3462], ["O", 0.1534, 0.0586, 0.3307], ["O", 0.6103, 0.8315, 0.5264], ["O", 0.3799, 0.0952, 0.5011], ["Nb", 0.2628, 0.2988, 0.6518], ["Al", 0.307, 0.0557, 0.3447], ["O", 0.7451, 0.4653, 0.8535], ["O", 0.2874, 0.5075, 0.4173], ["Al", 0.7233, 0.677, 0.6878], ["O", 0.6173, 0.3002, 0.4694], ["Nb", 0.4244, 0.0211, 0.7479], ["O", 0.7769, 0.1865, 0.4631], ["Nb", 0.9826, 0.9472, 0.4829], ["O", 0.0098, 0.69, 0.3545], ["O", 0.4473, 0.7801, 0.2186], ["O", 0.3145, 0.5564, 0.8733], ["O", 0.0908, 0.295, 0.6387], ["O", 0.7833, 0.6798, 0.7523], ["O", 0.1051, 0.6154, 0.7924], ["O", 0.1009, 0.7424, 0.6932], ["O", 0.5492, 0.5396, 0.8577], ["Nb", 0.7951, 0.3387, 0.8127], ["Al", 0.51, 0.1324, 0.2725], ["O", 0.2556, 0.9516, 0.895], ["Nb", 0.6556, 0.2246, 0.5247], ["O", 0.3871, 0.3409, 0.6007], ["O", 0.3193, 0.8466, 0.5485], ["O", 0.7156, 0.4121, 0.7636], ["O", 0.99, 0.8819, 0.4145], ["O", 0.1312, 0.0911, 0.6535], ["O", 0.5699, 0.9644, 0.7309], ["H", 0.1212, 0.5141, 0.3085], ["H", 0.4409, 0.6933, 0.225], ["H", 0.5357, 0.0218, 0.1989], ["H", 0.7346, 0.279, 0.3007], ["H", 0.5895, 0.1461, 0.8577], ["H", 0.8418, 0.7399, 0.8753], ["H", 0.4177, 0.8599, 0.913], ["H", 0.4152, 0.7577, 0.875]]}, "structure_after_r2scan": {"lattice_angstrom": [[11.424, 0.0, 0.0], [-5.712, 9.894, 0.0], [0.0, 0.0, 26.271]], "sites_fractional": [["W", 0.145, 0.6757, 0.0456], ["Se", 0.8108, 0.3419, 0.9825], ["Se", 0.8122, 0.343, 0.1097], ["W", 0.3122, 0.0103, 0.046], ["Se", 0.979, 0.6764, 0.9819], ["Se", 0.9795, 0.6758, 0.1098], ["W", 0.1453, 0.1766, 0.0459], ["Se", 0.8133, 0.8431, 0.9825], ["Se", 0.8127, 0.8425, 0.1095], ["W", 0.3132, 0.5095, 0.0453], ["Se", 0.9781, 0.1753, 0.9821], ["Se", 0.9791, 0.1762, 0.1098], ["W", 0.4798, 0.8427, 0.0466], ["Se", 0.1444, 0.5076, 0.9828], ["Se", 0.1461, 0.5093, 0.109], ["W", 0.4793, 0.3435, 0.0454], ["Se", 0.1452, 0.0098, 0.9826], ["Se", 0.1457, 0.01, 0.1097], ["W", 0.6464, 0.6757, 0.0458], ["Se", 0.3122, 0.3426, 0.9816], ["Se", 0.3129, 0.3435, 0.1092], ["W", 0.8127, 0.0098, 0.0461], ["Se", 0.4812, 0.6779, 0.9824], ["Se", 0.4794, 0.6746, 0.1091], ["W", 0.6452, 0.1763, 0.0463], ["Se", 0.314, 0.8439, 0.9835], ["Se", 0.3111, 0.842, 0.1093], ["W", 0.8128, 0.5099, 0.0459], ["Se", 0.4789, 0.1758, 0.9821], ["Se", 0.4786, 0.1777, 0.1093], ["W", 0.9796, 0.8425, 0.0461], ["Se", 0.6468, 0.5097, 0.9819], ["Se", 0.6458, 0.5091, 0.1094], ["W", 0.9777, 0.3414, 0.0459], ["Se", 0.6456, 0.0097, 0.9826], ["Se", 0.6458, 0.0096, 0.11], ["O", 0.0685, 0.8237, 0.5981], ["Nb", 0.4886, 0.8586, 0.5774], ["O", 0.0175, 0.3685, 0.4361], ["O", 0.0383, 0.8167, 0.8242], ["O", 0.6805, 0.2037, 0.8509], ["O", 0.8009, 0.9301, 0.7692], ["Nb", 0.6899, 0.7613, 0.3895], ["O", 0.2849, 0.0294, 0.6074], ["Nb", 0.1669, 0.6628, 0.7309], ["Nb", 0.7091, 0.9832, 0.4786], ["Al", 0.1947, 0.2149, 0.4878], ["O", 0.3531, 0.4859, 0.6857], ["O", 0.4379, 0.8808, 0.8615], ["Nb", 0.9473, 0.906, 0.7901], ["O", 0.4145, 0.2026, 0.2947], ["O", 0.5859, 0.2873, 0.5753], ["Nb", 0.1473, 0.517, 0.8562], ["Nb", 0.8711, 0.7206, 0.5937], ["O", 0.9031, 0.3138, 0.7739], ["O", 0.5692, 0.1798, 0.7012], ["Nb", 0.3333, 0.8164, 0.2588], ["O", 0.6164, 0.4423, 0.6748], ["O", 0.8934, 0.5685, 0.4405], ["O", 0.8292, 0.9096, 0.3504], ["O", 0.8832, 0.3906, 0.354], ["Al", 0.4137, 0.461, 0.426], ["Nb", 0.7124, 0.5746, 0.8114], ["Al", 0.5285, 0.6477, 0.5112], ["O", 0.5697, 0.9854, 0.6285], ["Nb", 0.831, 0.5153, 0.3769], ["O", 0.991, 0.1863, 0.3582], ["O", 0.1423, 0.0685, 0.5264], ["O", 0.3778, 0.9716, 0.3064], ["O", 0.3352, 0.3307, 0.828], ["O", 0.354, 0.2613, 0.7162], ["Nb", 0.2, 0.5368, 0.4769], ["Al", 0.48, 0.3155, 0.3448], ["O", 0.6168, 0.9043, 0.4224], ["O", 0.9584, 0.4195, 0.8736], ["Al", 0.4397, 0.2078, 0.4536], ["O", 0.1393, 0.4484, 0.3289], ["O", 0.1011, 0.2503, 0.7412], ["O", 0.0518, 0.0715, 0.8253], ["O", 0.2325, 0.9081, 0.3914], ["O", 0.5177, 0.7187, 0.7994], ["O", 0.6479, 0.3964, 0.3605], ["O", 0.8622, 0.8169, 0.5391], ["Nb", 0.5896, 0.4499, 0.5995], ["O", 0.6078, 0.7492, 0.7025], ["O", 0.5556, 0.6141, 0.4479], ["Al", 0.4386, 0.6591, 0.6778], ["O", 0.3221, 0.6991, 0.3135], ["O", 0.1057, 0.3224, 0.8684], ["O", 0.9046, 0.0856, 0.5088], ["O", 0.7996, 0.7676, 0.8429], ["O", 0.2376, 0.4789, 0.7954], ["O", 0.5863, 0.0243, 0.5263], ["O", 0.1837, 0.6758, 0.4463], ["O", 0.8226, 0.1796, 0.6793], ["O", 0.668, 0.1995, 0.2755], ["O", 0.3603, 0.6148, 0.514], ["Al", 0.6486, 0.0877, 0.6823], ["O", 0.8003, 0.8791, 0.4546], ["Nb", 0.1979, 0.8273, 0.8477], ["O", 0.9056, 0.8145, 0.661], ["O", 0.5407, 0.4834, 0.7683], ["O", 0.3645, 0.3119, 0.4651], ["O", 0.0874, 0.8379, 0.4943], ["O", 0.3013, 0.9967, 0.7001], ["O", 0.1443, 0.3245, 0.5082], ["O", 0.413, 0.4194, 0.3614], ["O", 0.2886, 0.851, 0.7802], ["O", 0.8222, 0.2838, 0.5506], ["O", 0.3819, 0.5198, 0.2649], ["Al", 0.0003, 0.3416, 0.3693], ["O", 0.4458, 0.7059, 0.6139], ["Nb", 0.4266, 0.5434, 0.8269], ["O", 0.4505, 0.0088, 0.2173], ["O", 0.6883, 0.652, 0.6267], ["O", 0.1706, 0.7445, 0.2366], ["Nb", 0.9518, 0.282, 0.5011], ["O", 0.4031, 0.1744, 0.3897], ["Nb", 0.5383, 0.3302, 0.7327], ["Nb", 0.2427, 0.9564, 0.5455], ["O", 0.3397, 0.7165, 0.7077], ["Nb", 0.1248, 0.9373, 0.6647], ["O", 0.5556, 0.5321, 0.5458], ["Nb", 0.1583, 0.2623, 0.8137], ["Nb", 0.0877, 0.7598, 0.4167], ["O", 0.7965, 0.5385, 0.5814], ["O", 0.1747, 0.6778, 0.8896], ["O", 0.0535, 0.472, 0.5231], ["Nb", 0.9925, 0.3041, 0.7036], ["Nb", 0.0074, 0.0364, 0.3697], ["O", 0.4518, 0.1623, 0.7856], ["Al", 0.6267, 0.8512, 0.7576], ["O", 0.0553, 0.946, 0.7341], ["Nb", 0.356, 0.5551, 0.3256], ["O", 0.0542, 0.4908, 0.6996], ["O", 0.7554, 0.6522, 0.3756], ["O", 0.0856, 0.1071, 0.4384], ["O", 0.5397, 0.6925, 0.3488], ["O", 0.145, 0.0441, 0.3322], ["O", 0.6074, 0.8217, 0.5298], ["O", 0.3805, 0.0826, 0.5014], ["Nb", 0.2646, 0.3066, 0.6638], ["Al", 0.3012, 0.0441, 0.3442], ["O", 0.8194, 0.5283, 0.8497], ["O", 0.281, 0.4935, 0.4197], ["Al", 0.7407, 0.7114, 0.6911], ["O", 0.6125, 0.2912, 0.4688], ["Nb", 0.423, 0.0178, 0.7489], ["O", 0.7692, 0.1739, 0.4644], ["Nb", 0.9817, 0.9321, 0.4846], ["O", 0.0058, 0.6751, 0.3553], ["O", 0.4404, 0.7714, 0.2149], ["O", 0.3382, 0.5705, 0.881], ["O", 0.1003, 0.3127, 0.6471], ["O", 0.7971, 0.692, 0.7521], ["O", 0.0996, 0.6002, 0.799], ["O", 0.1015, 0.754, 0.6973], ["O", 0.577, 0.5456, 0.8609], ["Nb", 0.8225, 0.3638, 0.8239], ["Al", 0.498, 0.1202, 0.2705], ["O", 0.2715, 0.977, 0.8811], ["Nb", 0.6488, 0.2155, 0.5244], ["O", 0.3889, 0.3403, 0.6118], ["O", 0.3258, 0.8436, 0.5555], ["O", 0.7071, 0.4039, 0.7741], ["O", 0.9878, 0.8681, 0.4165], ["O", 0.1361, 0.1007, 0.6545], ["O", 0.5782, 0.9733, 0.7371], ["H", 0.1153, 0.5038, 0.3085], ["H", 0.4269, 0.6805, 0.2152], ["H", 0.5145, 0.0128, 0.1924], ["H", 0.7251, 0.2643, 0.3004], ["H", 0.5978, 0.1858, 0.8677], ["H", 0.8277, 0.7689, 0.8778], ["H", 0.448, 0.9154, 0.8958], ["H", 0.4448, 0.8001, 0.8647]]}, "definitions": "The barrier for holes is the channel's valence edge less the insulator's, and that for electrons is the insulator's conduction edge less the channel's. By our own rule, the glass's valence edge passes over one filled level for every 20 anions, which in oxides usually puts it 0.2 to 0.7 eV under the highest, and with nitrogen can put it further. Its conduction edge passes over up to as many empty levels that are spread over fewer than ten atoms.", "run_times": ["r²SCAN and HSE06 on the channel in our DFT code, 2 runs (3 to 12 atoms): 24 to 45 s each on 16 vCPUs (AMD EPYC, Intel Xeon).", "melt, quench and vibrations of the glass with PET-MAD, 6 runs (96 atoms): 1,932 to 2,363 s each on 4 vCPUs (AMD EPYC).", "r²SCAN relaxation of the glass in our DFT code, 6 runs (96 atoms): 235 to 810 s each on 16 vCPUs (AMD EPYC, Intel Xeon).", "levels of the glass in our DFT code, once with HSE06 and twice with dielectric-dependent PBE0, 6 runs (96 atoms): 204 to 432 s each on 16 vCPUs (AMD EPYC, Intel Xeon).", "melt and quench of the film with PET-MAD, 16 runs (140 atoms): 1,590 to 2,674 s each on 4 vCPUs (AMD EPYC).", "relaxation of the sheet on the film with PET-MAD and D3, 16 runs (176 atoms): 447 to 1,049 s each on 4 vCPUs (AMD EPYC).", "r²SCAN+rVV10 relaxation of the stack in our DFT code, 16 runs (176 atoms): 77 to 198 s each on 16 vCPUs (AMD EPYC, Intel Xeon)."]}